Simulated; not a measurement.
{"formula": "GdInO3", "space_group": "Pnma", "property": "effective masses", "method": {"name": "r²SCAN without spin–orbit coupling or phonons, as the bare bands' conductivity masses, averaged over each edge's carriers at 300 K", "program": "The DFT code and BoltzTraP2 26.3.1", "known_error": "We have no test on magnets, whose masses depend strongly on the functional."}, "notes": ["A carrier's mass is the harmonic mean over directions.", "The distance to the next band is the least at one k-point, among the states within 0.1 eV of the edge.", "Spin–orbit coupling on its heavy atoms can change the masses markedly.", "The moments are held in their order, which a real crystal may have lost at 300 K. Another order, even of nearly the same energy, can halve or double a heavy mass.", "The remaining notes are on the crystal's structure and ground state.", "The gap in r²SCAN is typically 20 to 30% too narrow, by our tests.", "r²SCAN can choose the wrong magnetic order, or give one to a crystal that really has none."], "caution": "The crystal's structure or ground state is in some doubt; see the notes after the results.", "structure": {"cell": {"a": 5.863, "b": 8.125, "c": 5.542}, "sites": [["Gd", "4c", 0.0637, 0.25, 0.4786], ["In", "4a", 0, 0, 0], ["O", "4c", 0.4379, 0.25, 0.6361], ["O", "8d", 0.1919, 0.5704, 0.6879]], "relaxed_in": "r²SCAN", "starting_structure": "a guess, made by putting other elements into a known structure and scaling its cell"}, "values": {"electron_mass_mₑ": 0.41, "electron_masses_by_direction_mₑ": {"along a": 0.39, "along c": 0.41, "along b": 0.42}, "electron_density_of_states_mass_mₑ": 0.4, "effective_density_of_conduction_states_at_300_K_per_cm3": 6.4e+18, "conduction_bottom_at": "Γ", "distance_to_the_next_conduction_band_of_its_spin_eV": 1.21, "hole_mass_mₑ": 1.4, "hole_masses_by_direction_mₑ": {"along a": 0.79, "along c": 1.6, "along b": 3.4}, "hole_density_of_states_mass_mₑ": 1.5, "effective_density_of_valence_states_at_300_K_per_cm3": 4.7e+19, "valence_top_at": "Γ", "distance_to_the_next_valence_band_of_its_spin_eV": 0.05}, "ground_state": {"method": "r²SCAN", "program": "dft", "energy_above_hull_meV_per_atom": 26, "magnetic_order": "antiferromagnetic", "kind_of_order_is_decided_in_this_method": false}, "notes_on_the_results": {"notes": ["The remaining notes are on the crystal's structure and ground state.", "The crystal lies 26 meV per atom above another structure of this formula, a measured one (COD 7237332) in space group P6_3cm.", "The magnetic order is undecided, since the lowest states are too close to rank with confidence."]}, "run_times": {"this_property": ["r²SCAN single point with band energies, 6 runs (20 atoms, 150 k-points, spin-polarised): from 24 s (bands at 35 k-points) to 98 s (bands at 320 k-points) on 16 vCPUs (AMD EPYC), summing to 6.1 min.", "BoltzTraP2, band interpolation and Boltzmann transport (20 atoms, 14 bands, 391 irreducible k-points): 17 s on 4 vCPUs (Intel Xeon).", "Together these used 98 vCPU-minutes."]}}